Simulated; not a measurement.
{"formula": "EuPO4", "space_group": "P2_1/c", "property": "relaxed structure and formation energy", "method": {"name": "r²SCAN", "program": "dft", "known_error": "On oxides and halides in our tests, it missed measured formation enthalpies by 0.07 eV per atom and volumes by 1% on average. Its competing phases and elements may have used any of our builds. Put on one zero, their energies agreed within 0.13 meV per atom in nine of ten, but about one magnetic run in fifty ended in another state."}, "notes": ["A learned potential took the relaxation's first steps, and DFT finished it. No distortion of lower symmetry was looked for, except any that an order of spins or orbitals brings, so the crystal may be unstable against one.", "The hull is built from a list of measured and predicted phases of these elements, in the same method. Most of those were relaxed by a learned potential and then loosely by DFT, which in a few left the potential's cell as it was.", "A label such as O1 counts that element's sites, in the structure's order.", "r²SCAN puts Eu's filled 4f levels too high, which narrows the gap of a compound of divalent Eu or closes it, and its volume can be 5% too small. It also binds trivalent Eu too weakly, by about 0.6 eV for each Eu atom beyond its usual error, in our test against measurement.", "Beside the open 4f shell of trivalent Ce, Eu or Yb, the gap in r²SCAN usually opens at the 4f levels, and was 4 to 8 times too narrow in our tests on five oxides.", "r²SCAN can choose the wrong magnetic order, or give one to a crystal that really has none."], "caution": "Some of these results are doubtful; see the notes after them.", "structure": {"cell": {"a": 6.365, "b": 6.909, "c": 8.056, "beta": 126.37}, "sites": [["Eu", "4e", 0.1841, 0.1581, 0.2788], ["P", "4e", 0.3099, 0.6626, 0.1969], ["O", "4e", 0.1196, 0.6641, 0.6168], ["O", "4e", 0.1882, 0.5052, 0.2502], ["O", "4e", 0.3395, 0.6031, 0.0278], ["O", "4e", 0.409, 0.2122, 0.1217]], "relaxed_in": "r²SCAN", "before_relaxation": {"source": "a measured one from the Crystallography Open Database", "space_group": "P2_1/c", "cell": {"a": 6.349, "b": 6.862, "c": 8.017, "beta": 126.26}, "sites": [["Eu", "4e", 0.1839, 0.156, 0.2815], ["P", "4e", 0.3101, 0.6615, 0.1971], ["O", "4e", 0.1184, 0.665, 0.6167], ["O", "4e", 0.1896, 0.5012, 0.2487], ["O", "4e", 0.3373, 0.6022, 0.0257], ["O", "4e", 0.4085, 0.2135, 0.1204]]}}, "values": {"formation_energy_eV_per_atom": -2.972, "energy_above_hull_meV_per_atom": 0, "cohesive_energy_eV_per_atom": 5.79, "band_gap_eV": 0.36, "gap_is_direct": false, "least_direct_gap_eV": 0.37, "density_g_per_cm3": 5.75, "volume_Å3_per_atom": 11.89, "magnetic_order": "ferromagnetic", "kind_of_order_is_decided_in_this_method": true, "net_moment_μB_per_formula_unit": 6.0, "dimensions_of_bonding": 3, "is_polar": false, "nearest_neighbours_Å": {"P–O": 1.53, "Eu–O": 2.41}, "neighbours": {"Eu": "9 O at 2.41 to 2.81 Å [1 more O at 3.19 Å]", "P": "4 O (1 at 1.53, 2 at 1.54 and 1 at 1.55 Å)", "O1": "1 P at 1.55 Å and 3 Eu (1 at 2.49, 1 at 2.57 and 1 at 2.81 Å)", "O2": "1 P at 1.54 Å and 2 Eu at 2.41 and 2.48 Å", "O3": "1 P at 1.54 Å and 2 Eu at 2.43 and 2.48 Å", "O4": "1 P at 1.53 Å and 2 Eu at 2.41 and 2.44 Å"}, "shortest_distances_of_other_pairs_Å": {"Eu–P": 3.11}, "lowest_mixture_of_other_formulas": [{"formula": "Eu5(PO4)4", "space_group": "P-1", "share_of_atoms": 0.595, "formation_energy_eV_per_atom": -3.07, "structure_is_by_analogy": true}, {"formula": "Eu2P3O10", "space_group": "Cm", "share_of_atoms": 0.357, "formation_energy_eV_per_atom": -2.863, "structure_is_by_analogy": true}, {"formula": "O2", "space_group": "C2/m", "share_of_atoms": 0.048, "formation_energy_eV_per_atom": -0.028, "structure_is_from": "the Materials Project"}], "energy_above_that_mixture_meV_per_atom": -121}, "measured": ["Measured at an unlisted temperature: a = 6.349 Å, b = 6.862 Å, c = 8.017 Å and β = 126.26° (Ni et al., American Mineralogist 80, 21, 1995; COD 9001652). The relaxed volume is 1.3% larger. In the measured cell, the relaxed fractional coordinates put every atom within 0.04 Å of its measured place.", "The measured enthalpy of formation is −3.231 eV per atom, at 298 K, by drop solution calorimetry, taken here to be of the form with space group P2_1/c (Shelyug et al., Frontiers in Chemistry, 2018). Measured enthalpies take phosphorus as white or red, and white lies well above the black form that is calculated.", "The measured isotropic shear modulus is 62 GPa, on a polycrystal (quoted by Chong et al., RSC Advances, 2024).", "The measured isotropic Young's modulus is 162 GPa, on a polycrystal (quoted by Chong et al., RSC Advances, 2024).", "The measured heat capacity is 18.84 J/(K·mol of atoms), at 25 °C, by calorimetry (quoted by Van Hoozen et al., Geochimica et Cosmochimica Acta, 2020).", "The measured isomer shift of its Eu atoms is 0.16 mm/s, against EuF₃, at 77 K, by Mössbauer spectroscopy (quoted by Schauble, 2023).", "A measured enthalpy of formation is usually for about 298 K, and from the elements in their standard states. It includes zero-point motion and the heat that the compound and its elements take up from 0 K, which a calculated formation energy leaves out.", "Measured: formation enthalpy -1870 kJ/mol, or -3.231 eV/atom (powder, 298 K, oxide melt solution calorimetry).", "Measured: formation enthalpy -1870 kJ/mol (powder, 298 K, oxide melt solution calorimetry).", "Measured: volume 11.73 Å³/atom (diffraction).", "Measured: volume 11.57 Å³/atom (diffraction)."], "notes_on_the_results": {"notes": ["Through its 9 O, Eu shares edges with 6 Eu and 2 P, and corners with 5 P. Through its 4 O, P shares edges with 2 Eu, and corners with 5 Eu.", "The formation energy is relative to distorted bcc Eu (antiferromagnetic in r²SCAN), black P (measured enthalpies usually start from red P or else from white P, which lies higher) and O₂ molecules.", "Another structure of this formula, one built by analogy with a form of SmPO₄, in space group I4_1/amd, lies 5 meV per atom above the crystal, which counts as a tie, and its volume is about 6% larger.", "The relaxed crystal is itself among the listed phases, one from the Materials Project, and the Materials Project or the COD lists a sample in its space group.", "Its Eu has a moment of about 6 μB, which marks it as trivalent, or nearly so. The real trivalent ion has no moment in its ground state, since its orbital moment, which is left out here, cancels its spin. r²SCAN also puts its one empty majority-spin 4f level at or just above the Fermi level, which closes any real gap or makes it far too narrow.", "The band gap is indirect, from a point near k = (0.33, 0, 0.24) to the zone-boundary point k = (0.5, 0.5, 0). Both edges of the gap belong to the majority spin. The least direct gap within one spin lies at the zone-boundary point k = (0.5, 0, 0). Here k is in the reciprocal axes of the conventional cell."]}, "run_times": {"relaxation_and_ground_state": ["The learned potential PET-OMat, first guess at the structure, which DFT may not use (24 atoms): 8 s on 4 vCPUs (AMD EPYC).", "r²SCAN single point (24 atoms, 36 k-points, spin-polarised): 23 s on 4 vCPUs (AMD EPYC).", "r²SCAN single point, 21 runs (spin-polarised): from 9 s (24 atoms, 72 k-points, light settings) to 49 s (48 atoms, 72 k-points) on 16 vCPUs, summing to 6.8 min.", "r²SCAN relaxation (24 atoms, 72 k-points, spin-polarised, 6 steps): 55 s on 16 vCPUs (Intel Xeon).", "r²SCAN single point with band energies, 2 runs (24 atoms, 144 k-points, spin-polarised): 28 s (bands at 41 k-points) and 34 s (bands at 163 k-points) on 16 vCPUs (AMD EPYC).", "Together these used 2.4 vCPU-hours."]}}